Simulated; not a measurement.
{"formula": "CuCdAlS3", "space_group": "Cm", "property": "dielectric response", "method": {"name": "r²SCAN perturbation theory, at 0 K", "program": "dft"}, "notes": ["In our tests on crystals that have gaps under 1.5 eV and no Pb or Bi, the electronic permittivity was up to 40% off.", "Our six compounds of Cu had electronic permittivities 15 to 38% too high.", "The indices and the reflectance, at normal incidence, hold well below the gap and above the vibrations, and the polarisability is by Clausius and Mossotti's relation. A single permittivity is a mean over directions, and the single index and the reflectance follow from the mean electronic permittivity. The principal indices are listed lowest first, and the birefringence is their spread.", "Tensors have x along a and y in the plane of a and b, and a Born tensor is that of the atom at its site's listed position, with a row for each direction of the field. An element's sites are numbered in the structure's order.", "The listed frequencies are harmonic, at Γ and transverse, with each degenerate set given once. Stability away from Γ wasn't calculated.", "The static permittivity is for a cell that keeps its shape, so it leaves out any part from a piezoelectric strain.", "The remaining notes are on the crystal's structure and ground state.", "r²SCAN puts Cu's and Ag's filled d levels too high, so such a compound's gap is typically 0.6 to 1.1 eV too narrow, and can close."], "caution": "Some of these results are doubtful; see the notes after them.", "structure": {"cell": {"a": 12.811, "b": 3.834, "c": 5.531, "beta": 115.36}, "sites": [["Cu", "2a", 0, 0, 0], ["Cd", "2a", 0.331, 0, 0.3161], ["Al", "2a", 0.6573, 0, 0.632], ["S", "2a", 0.1497, 0, 0.8632], ["S", "2a", 0.5083, 0, 0.2315], ["S", "2a", 0.8283, 0, 0.6111]], "relaxed_in": "r²SCAN", "starting_structure": "a calculated one, made by putting other elements into a structure from the Materials Project or the Crystallography Open Database and relaxing it with the learned potential PET-OMat"}, "values": {"static_permittivity": 8.86, "electronic_permittivity": 6.07, "ionic_permittivity": 2.8, "refractive_index": 2.46, "principal_refractive_indices": [2.43, 2.463, 2.496], "birefringence": 0.066, "reflectance_below_the_gap": 0.178, "electronic_polarisability_Å3_per_formula_unit": 18.4, "static_permittivity_tensor": [[8.65, 0, 0.14], [0, 9.19, 0], [0.14, 0, 8.74]], "electronic_permittivity_tensor": [[6.06, 0, 0], [0, 5.9, 0], [0, 0, 6.23]], "born_charges_e": [{"site": "Cu", "mean": 0.71, "tensor": [[0.7, 0, -0.04], [0, 0.74, 0], [0.04, 0, 0.7]]}, {"site": "Cd", "mean": 2.18, "tensor": [[2.26, 0, -0.1], [0, 2.04, 0], [-0.05, 0, 2.24]]}, {"site": "Al", "mean": 2.61, "tensor": [[2.64, 0, 0.27], [0, 2.73, 0], [-0.02, 0, 2.47]]}, {"site": "S1", "mean": -1.94, "tensor": [[-1.29, 0, -0.06], [0, -2.43, 0], [-0.05, 0, -2.1]]}, {"site": "S2", "mean": -1.67, "tensor": [[-1.95, 0, -0.41], [0, -1.2, 0], [-0.34, 0, -1.87]]}, {"site": "S3", "mean": -1.89, "tensor": [[-2.36, 0, 0.35], [0, -1.88, 0], [0.42, 0, -1.44]]}], "infrared_active_frequencies_cm-1": [60, 88, 99, 109, 165, 172, 252, 262, 273, 282, 296, 330, 360, 438, 470], "permittivity_that_each_adds": [0.18, 0.01, 0.1, 0.0, 0.29, 0.28, 0.45, 0.01, 0.02, 0.21, 0.24, 0.03, 0.44, 0.27, 0.27], "other_optical_frequencies_cm-1": [], "highest_polar_longitudinal_frequency_cm-1": 502}, "ground_state": {"method": "r²SCAN", "program": "dft", "energy_above_hull_meV_per_atom": 28, "magnetic_order": "none"}, "notes_on_the_results": {"notes": ["The k-mesh may be coarse for the vibrations. It wasn't refined further, since a small error in their forces would change the static permittivity by under 4%.", "The least direct gap is only 1.09 eV in r²SCAN, whose gaps are usually too narrow, so the electronic permittivity and the figures that follow from it may be too large. In our tests r²SCAN's ε∞ was 7% above measurement in GaAs, but 29% in Cu₂O, whose band edge has d states.", "Of the 2.80 that the ions add to the mean permittivity, 0.45 comes from the vibration at 252 cm⁻¹ (kinetic energy 83% S and 11% Cd), 0.44 from that at 360 cm⁻¹ (50% S and 50% Al) and 0.29 from that at 165 cm⁻¹ (35% S, 31% Cu, 19% Cd and 14% Al). The lowest vibration that adds 0.1 or more is at 60 cm⁻¹ (41% Cd, 40% Cu and 18% S), and adds 0.18. The polar vibrations' mean frequency, weighted by what each adds and taken over inverse squares, is 166 cm⁻¹.", "The lowest optical vibration's kinetic energy is 41% Cd, 40% Cu and 18% S, and the highest one's 60% Al and 40% S."], "on_the_method": {"known_error": "In our tests against measurements, in r²SCAN, electronic permittivities over 5, in transition metals' compounds, were typically 16% too high (12 crystals), and static ones under 20 in those compounds were 13% off (10, mostly measured at room temperature)."}}, "run_times": {"this_property": ["r²SCAN DFPT Γ-point phonons, permittivity and Born charges with their ground state (6 atoms, 200 k-points, 1,372-point k-mesh for the density and further k-points of its own for the field's response): 58 s on 16 vCPUs (AMD EPYC)."]}}